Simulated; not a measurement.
{"formula": "ScMg14Zr", "space_group": "P4/mmm", "property": "electric field gradients and quadrupole couplings", "method": {"name": "r²SCAN", "program": "dft", "known_error": "In our tests on 74 crystals, 83 quadrupole couplings of various elements lay typically 10% from the measured ones, and within 25% four times in five, though small ones can be far off."}, "notes": ["The gradients are for atoms at rest. Vzz is the tensor's principal value of largest size. A coupling is the size of eQVzz/h, for the isotope's tabulated quadrupole moment Q (Stone, IAEA, INDC(NDS)-0833, 2021). A site's number counts its element's sites in the structure's order."], "caution": "Some of these results are doubtful; see the notes after them.", "structure": {"cell": {"a": 6.825, "c": 7.68}, "sites": [["Sc", "1a", 0, 0, 0], ["Mg", "1b", 0, 0, 0.5], ["Mg", "1d", 0.5, 0.5, 0.5], ["Mg", "2e", 0, 0.5, 0.5], ["Mg", "2f", 0, 0.5, 0], ["Mg", "8r", 0.2522, 0.2522, 0.2528], ["Zr", "1c", 0.5, 0.5, 0]], "relaxed_in": "r²SCAN", "starting_structure": "a calculated one from the Alexandria database"}, "values": {"sites": {"Sc": {"Vzz_1e21_V_per_m2": -0.36, "asymmetry": 0.0, "Vzz_axis": "along c", "isotope": "45Sc", "quadrupole_coupling_size_MHz": 1.92, "highest_NQR_line_MHz": 0.411}, "Mg1": {"Vzz_1e21_V_per_m2": -0.47, "asymmetry": 0.0, "isotope": "25Mg", "quadrupole_coupling_size_MHz": 2.25, "highest_NQR_line_MHz": 0.675}, "Mg2": {"Vzz_1e21_V_per_m2": -0.48, "asymmetry": 0.0, "isotope": "25Mg", "quadrupole_coupling_size_MHz": 2.32, "highest_NQR_line_MHz": 0.696}, "Mg3": {"Vzz_1e21_V_per_m2": 0.89, "asymmetry": 0.02, "isotope": "25Mg", "quadrupole_coupling_size_MHz": 4.3, "highest_NQR_line_MHz": 1.29}, "Mg4": {"Vzz_1e21_V_per_m2": 1.15, "asymmetry": 0.52, "isotope": "25Mg", "quadrupole_coupling_size_MHz": 5.51, "highest_NQR_line_MHz": 1.58}, "Mg5": {"Vzz_1e21_V_per_m2": -0.54, "asymmetry": 0.13, "isotope": "25Mg", "quadrupole_coupling_size_MHz": 2.59, "highest_NQR_line_MHz": 0.773}, "Zr": {"Vzz_1e21_V_per_m2": null}}}, "ground_state": {"method": "r²SCAN", "program": "dft", "energy_above_hull_meV_per_atom": 31, "magnetic_order": "none", "kind_of_order_is_decided_in_this_method": false}, "notes_on_the_results": {"notes": ["In 10²¹ V/m², Vzz comes out as −0.89 (asymmetry 0.00) at Zr. That isn't given as a value, since it changes much with the k-points.", "At Sc, a coarser mesh of k-points changes the gradient by 18%.", "At Mg1, Mg2, Mg3, Mg4 and Mg5, a coarser mesh of k-points may change the gradient by up to a quarter, or by 0.04 × 10²¹ V/m² where it is small."]}, "run_times": {"this_property": ["r²SCAN single point with electric field gradients (16 atoms, 588 k-points): 15 s on 16 vCPUs (Intel Xeon).", "r²SCAN single point with electric field gradients (16 atoms, 250 k-points): 23 s on 4 vCPUs (AMD EPYC).", "Together these used 5.5 vCPU-minutes."]}}